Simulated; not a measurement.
{"formula": "Ta4NiP", "space_group": "P4/mcc", "property": "phonon spectrum", "method": {"name": "harmonic phonons by finite displacements in r²SCAN", "program": "The DFT code for the forces and phonopy 4.13 for the interpolation, with our own scripts for the force constants and sums", "known_error": "In our tests on crystals that r²SCAN makes metals without moments, the entropy at 298 K was typically 2% from the measured one and at worst 13% too low (13 crystals), the highest optical frequency at Γ, without any longitudinal shift, typically 4% and at worst 14% (14), and the zone's boundary wasn't tested."}, "notes": ["The force constants are from frozen waves at 7 distinct wavevectors, on a superlattice that is at least 15 Å across.", "The electrons are smeared by 0.15 eV, which weakens any anomaly that comes from the Fermi surface.", "The sums over the modes are given whether or not the crystal survives to each temperature, and leave out anharmonicity, thermal expansion and the electrons' part.", "The k-points can move a metal's low modes far: in our tests a denser mesh raised one by half in one metal, and made a large imaginary one real in another.", "An instability that the Fermi surface causes between the calculated wavevectors could be missed, as could a weak one to a uniform strain.", "The Debye temperature is that of a Debye spectrum with the same mean frequency, and can lie far from the usual one, which rests on the sound waves.", "The dispersion's lines are in the reciprocal axes of the conventional cell, and run from Γ up to the wave that doubles the primitive cell. A point with * is interpolated, which is least sure for the lowest branches, and can make a real mode imaginary.", "The values leave out spin–orbit coupling.", "The remaining notes are on the crystal's structure and ground state.", "A real form can lie above another if it is made at high pressure or temperature. DFT can also misrank two forms, as r²SCAN puts rutile above anatase, and hcp Co above bcc."], "caution": "The crystal's structure or ground state is in some doubt; see the notes after the results.", "values": {"has_imaginary_modes": false, "highest_frequency_cm-1": 382, "optical_frequencies_at_gamma_cm-1": [92, 92, 109, 120, 120, 124, 130, 130, 130, 132, 132, 138, 138, 141, 141, 142, 156, 160, 166, 177, 183, 195, 248, 248, 257, 267, 267, 315, 354, 354, 373, 373, 382], "frequencies_at_zone_boundary_cm-1": {"X": [64, 68, 73, 82, 91, 106, 112, 112, 117, 122, 122, 126, 126, 128, 139, 140, 142, 145, 150, 156, 162, 168, 171, 183, 195, 245, 247, 260, 265, 265, 320, 353, 355, 367, 372, 376], "M": [67, 80, 80, 88, 95, 95, 99, 106, 108, 124, 124, 128, 136, 136, 141, 143, 146, 147, 150, 156, 156, 170, 175, 175, 195, 247, 247, 256, 264, 264, 321, 354, 354, 368, 368, 373], "Z": [81, 81, 81, 81, 104, 104, 114, 114, 114, 114, 127, 127, 128, 128, 128, 128, 140, 140, 149, 149, 163, 163, 172, 172, 260, 260, 260, 260, 274, 274, 307, 307, 345, 345, 345, 345], "A": [88, 88, 97, 97, 104, 104, 104, 104, 121, 121, 121, 121, 129, 129, 134, 134, 144, 144, 161, 161, 161, 161, 163, 163, 257, 257, 257, 257, 277, 277, 307, 307, 344, 344, 344, 344], "R": [90, 90, 95, 95, 106, 106, 115, 115, 115, 115, 122, 122, 129, 129, 132, 132, 146, 146, 147, 147, 165, 165, 168, 168, 257, 257, 260, 260, 276, 276, 306, 306, 343, 343, 347, 347]}, "dispersion_cm-1": {"(ζ, 0, 0)": {"ζ = 0": [0, 0, 0, 92, 92, 109, 120, 120, 125, 130, 130, 130, 132, 132, 138, 138, 141, 141, 142, 156, 160, 166, 177, 183, 195, 248, 248, 257, 267, 267, 315, 354, 354, 373, 373, 382], "ζ = 1/4*": [37, 38, 69, 87, 91, 106, 114, 115, 119, 122, 126, 126, 129, 131, 137, 140, 144, 146, 152, 154, 158, 168, 174, 183, 195, 246, 248, 258, 266, 266, 317, 353, 355, 370, 372, 379], "ζ = 1/2": [64, 68, 73, 82, 91, 106, 112, 112, 117, 122, 122, 126, 126, 128, 139, 140, 142, 145, 150, 156, 162, 168, 171, 183, 195, 245, 247, 260, 265, 265, 320, 353, 355, 367, 372, 376]}, "(ζ, ζ, 0)": {"ζ = 0": [0, 0, 0, 92, 92, 109, 120, 120, 125, 130, 130, 130, 132, 132, 138, 138, 141, 141, 142, 156, 160, 166, 177, 183, 195, 248, 248, 257, 267, 267, 315, 354, 354, 373, 373, 382], "ζ = 1/4*": [50, 52, 80, 91, 96, 102, 105, 111, 114, 122, 126, 130, 130, 133, 135, 138, 144, 144, 153, 154, 162, 170, 171, 181, 195, 246, 248, 258, 265, 266, 319, 353, 355, 370, 370, 377], "ζ = 1/2": [67, 80, 80, 88, 95, 95, 99, 106, 108, 124, 124, 128, 136, 136, 141, 143, 146, 147, 150, 156, 156, 170, 175, 175, 195, 247, 247, 256, 264, 264, 321, 354, 354, 368, 368, 373]}, "(0, 0, ζ)": {"ζ = 0": [0, 0, 0, 92, 92, 109, 120, 120, 125, 130, 130, 130, 132, 132, 138, 138, 141, 141, 142, 156, 160, 166, 177, 183, 195, 248, 248, 257, 267, 267, 315, 354, 354, 373, 373, 382], "ζ = 1/4*": [43, 43, 84, 95, 95, 107, 115, 115, 120, 122, 124, 124, 128, 128, 136, 136, 144, 144, 147, 149, 157, 169, 174, 176, 232, 253, 253, 265, 265, 276, 301, 346, 346, 359, 365, 365], "ζ = 1/2": [81, 81, 81, 81, 104, 104, 114, 114, 114, 114, 127, 127, 128, 128, 128, 128, 140, 140, 149, 149, 163, 163, 172, 172, 260, 260, 260, 260, 274, 274, 307, 307, 345, 345, 345, 345]}}, "density_of_states": {"bin_width_cm-1": 20, "percent_of_modes": [0, 0, 1, 3, 9, 13, 18, 12, 10, 1, 1, 1, 7, 7, 2, 2, 1, 9, 4, 0]}, "mean_frequency_cm-1": 184, "mean_frequency_by_element_cm-1": {"Ta": 131, "Ni": 250, "P": 329}, "debye_temperature_of_the_mean_frequency_K": 353, "widest_gap_cm-1": 12, "branch_groups": [{"branches": 24, "range_cm-1": [0, 183], "kinetic_energy_percent": {"Ta": 97}}, {"branches": 12, "range_cm-1": [195, 382], "kinetic_energy_percent": {"P": 48, "Ni": 46}}], "zero_point_energy_meV_per_atom": 34.2, "vibrational_free_energy_meV_per_atom": {"50 K": 34, "100 K": 31, "200 K": 13, "298 K": -15, "600 K": -143, "1000 K": -373}, "vibrational_entropy_J_per_K_mol_atoms": {"50 K": 2.7, "100 K": 10.2, "200 K": 22.9, "298 K": 31.8, "600 K": 48.5, "1000 K": 61.1}, "isochoric_heat_capacity_J_per_K_mol_atoms": {"50 K": 6.6, "100 K": 14.9, "200 K": 21.2, "298 K": 23.1, "600 K": 24.5, "1000 K": 24.8}, "isochoric_specific_heat_at_298_K_J_per_g_K": 0.17, "mean_on_site_force_constant_N_per_m": {"Ta": 202, "Ni": 224, "P": 204}, "rms_displacement_along_one_axis_at_298_K_Å": {"Ta": 0.057, "Ni": 0.056, "P": 0.061}, "rms_displacement_along_one_axis_at_0_K_Å": {"Ta": 0.028, "Ni": 0.035, "P": 0.042}, "rms_displacement_by_axis_at_298_K_Å": {"Ta": {"c": 0.059, "perpendicular to c": 0.056}, "Ni": {"c": 0.053, "perpendicular to c": 0.058}, "P": {"c": 0.062, "perpendicular to c": 0.061}}}, "structure": {"cell": {"a": 6.13, "c": 4.923}, "sites": [["Ta", "8m", 0.1612, 0.3365, 0], ["Ni", "2a", 0, 0, 0.25], ["P", "2c", 0.5, 0.5, 0.25]], "relaxed_in": "r²SCAN", "starting_structure": "a calculated one from the Materials Project"}, "ground_state": {"method": "r²SCAN", "program": "dft", "energy_above_hull_meV_per_atom": 129, "magnetic_order": "none"}, "notes_on_the_results": {"notes": ["The zone's boundary is listed only where a wave doubles the cell. The softest mode there has 92% of its kinetic energy on Ta, and moves the atoms mostly along c.", "The remaining notes are on the crystal's structure and ground state.", "The crystal lies 129 meV per atom above another structure of this formula, one from our own calculations in space group P4/nbm."]}, "run_times": {"this_property": ["r²SCAN single point (12 atoms, 512 k-points): 29 s on 4 vCPUs (AMD EPYC).", "r²SCAN single point, 38 runs: from 32 s (12 atoms, 512 k-points) to 3.5 min (48 atoms, 128 k-points) on 16 vCPUs (AMD EPYC), summing to 66 min.", "phonopy, phonon spectrum and thermal properties from given force constants (12 atoms): 1 s on 4 vCPUs (AMD EPYC).", "phonopy, phonon density of states from given force constants (12 atoms): 1 s on 4 vCPUs (AMD EPYC).", "phonopy, phonon dispersion from given force constants (12 atoms): 2 s on 4 vCPUs (AMD EPYC).", "Together these used 18 vCPU-hours."]}}